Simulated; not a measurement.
{"formula": "GaP", "crystal": "GaP", "space_group": "F-43m", "property": "how much a point defect lowers the lattice thermal conductivity", "of": {"defect": "V on Ga's site", "site": "4a (0, 0, 0)", "charge": 0, "unpaired_electrons": 2, "guest's_distance_from_that_site_in_r²SCAN_Å": 0.01, "masses_amu": {"V": 50.9, "Ga": 69.7}, "1e20_per_cm3_as_percent_of_the_atoms": 0.2}, "series": ["Defects on Ga's site in GaP, at a charge of 0, as scatterers of heat", "V on Ga's site in GaP, at each charge, as a scatterer of heat", "V on Ga's site in different crystals, at a charge of 0, as a scatterer of heat"], "method": {"programs": "VASP 6.6.1 for the forces, phono3py 4.13 for three-phonon scattering and the Boltzmann equation, FourPhonon 1.3 for four-phonon scattering, and our own scripts for the sum over the three lowest branches, isotope scattering (by Tamura's formula), relaxations, force constants and T-matrix", "steps": ["The defect's spin and starting structure were taken from a separate search of ours in VASP, among several structures. By that search's energies in r²SCAN, set against HSE06's band edges, this is its stable charge for Fermi levels from 0 to 1.7 eV above the valence-band top, in a gap of 2.26 eV.", "It was relaxed in r²SCAN in supercells of 64 and 216 sites, and from r²SCAN's structure in HSE06 and in PBEsol in 64, each at that method's own lattice constants, with its spin held. Since one k-point can distort a defect in the small supercell, r²SCAN relaxed it there with 4 symmetric ones, and the force that one alone then leaves was taken out of the other two methods' relaxations. Its distances and stretching constants are given for the large supercell in r²SCAN, and for the small one in the other two. ", "In each of those, force constants were calculated for the guest and its first neighbours, and for any far-moved or spin-bearing atoms and their neighbours, by moves of ±0.02 Å, with symmetry used for equivalent atoms. In r²SCAN's small supercell that was done for the nearest 17 atoms, out to about the second neighbours, and every method takes the outer ones' part from there. HSE06 and PBEsol take the change from the small supercell to the large one from r²SCAN. Further out, to about 11 Å, the change in the force constants comes from the defect's strain and the pure crystal's third-order constants.", "Each phonon's rate of scattering is the T-matrix's, which holds to all orders for one defect in an endless crystal (after Mingo and others, 2010). It's averaged over the defect's orientations, multiplied by the concentration, and added to the phonon's other rates. A rate that is given for a frequency is a weighted mean over the phonons within about 12% of it, each scaled to it as the fourth power (or within about 20% and as the square, for the pure crystal's). So near a sharp resonance it can be far from the rate at that very frequency. Mass and bonds interfere, so their separate parts don't add up to the whole. A resonance here is a frequency at which one scattering channel's phase shift rises through an odd multiple of π/2, where that channel scatters as strongly as it can. It may be sharp or very broad, and is counted only if the shift goes on by at least 0.1π before it falls back. The shifts are found with the crystal's spectrum smoothed over about 0.2% of its highest frequency, so a resonance that needs a sharper feature of that spectrum, such as a flat band's edge, isn't counted. In 200 tests on coarser grids of frequencies and wavevectors, 96% gave the same result within 3%. In the others the lowest resonance moved by up to 60%, or was found on only one grid.", "The pure crystal was relaxed in each method, at 0 K and with no thermal expansion. HSE06's was relaxed in r²SCAN with the hybrid's change in the forces and stress added, as found in a supercell of 64 atoms.", "Its harmonic force constants come from moving each atom by ±0.02 Å, in r²SCAN in a supercell of 216 atoms. HSE06's and PBEsol's are those, plus the method's own difference from r²SCAN in 64 atoms. Each supercell has one k-point, away from Γ, and a cutoff of 420 eV. The host's Ga has its d shell in the PAW core. The dipoles' long-range part has VASP's Born charges in PBEsol, and the electronic permittivity in r²SCAN from our DFT code. It's multiplied by 1.02 in HSE06 and 0.89 in PBEsol, as fitted to their distant force constants.", "Its third- and fourth-order constants were fitted to the forces in small, randomly shaken supercells, in r²SCAN and in PBEsol. HSE06 has no fit of its own. It takes r²SCAN's, with the third order multiplied by 1.01, the ratio of the two methods' cubic forces in one shaken supercell.", "The conductivity is the lattice's alone, with three-phonon, four-phonon and natural isotope scattering, and is a mean over directions unless one is named. Relaxation times were summed over a mesh of 29,791 wavevectors, except in the three lowest branches, which our own script summed over 6,000 distinct ones that crowd towards Γ. There the three- and four-phonon rates are interpolated, with the three-phonon ones near Γ calculated on meshes two and four times as fine. For longer waves than were calculated, both are taken to fall as the square of the frequency. What the full solution of the Boltzmann equation adds to the relaxation times' result was taken from a mesh of 9,261 wavevectors, and the tunnelling between branches was added."], "known_error": "This method missed our pass mark against measurements at 300 K. For 11 impurities that give few free carriers, r²SCAN's added thermal resistivity is typically off by a factor of 1.6, either way, where the mark was 1.5. The worst three are off by 2.5 to 3, and the conductivity itself typically by 22%. Of 21 pairs of their samples that differ clearly, 15 are in the right order. A twelfth impurity gave no result. The change in the force constants is cut off beyond the nearest atoms, in every method alike. Against r²SCAN's own forces for a frozen sound wave, on ten dopants, that put the bonds' part of the scattering off by about 10% in the middle of the acoustic band, and by a typical factor of 1.5 (2.7 at worst) at the lowest frequencies tested, either way. Against published calculations of 12 defects, r²SCAN's added resistivity is within 40% for nine. For three shallow dopants it's about two to four times smaller than theirs, which we haven't explained."}, "results": {"r²SCAN": {"mean_conductivity_at_300_K_W_per_m_K": {"pure": 103, "1e17 per cm³": 103, "1e18 per cm³": 102, "1e19 per cm³": 96.1, "1e20 per cm³": 66.2, "1e21 per cm³": 28.7}, "defects_per_cm3_that_lower_it_by": {"a tenth": 1.6e+19, "half": 2.2e+20}, "with_1e20_defects_per_cm3": {"fall_at_300_K_percent": 36, "added_thermal_resistivity_at_300_K_m_K_per_kW": 5.4, "conductivity_at_300_K_with_part_of_the_scattering_W_per_m_K": {"the change of mass alone": 93.7, "the change of the bonds alone": 69.9}, "other_conductivities_W_per_m_K": {"at 200 K": {"pure": 173, "with_defects": 96.6}, "at 400 K": {"pure": 71.1, "with_defects": 50.5}, "at 600 K": {"pure": 42.1, "with_defects": 33.7}, "with boundaries that limit free paths to 20 nm, at 300 K": {"pure": 8.03, "with_defects": 7.29}, "with boundaries that limit free paths to 100 nm, at 300 K": {"pure": 22.3, "with_defects": 17.9}, "with boundaries that limit free paths to 1000 nm, at 300 K": {"pure": 58.9, "with_defects": 39.8}}, "below_which_half_of_the_heat_is_carried_by_relaxation_times_at_300_K": {"frequency_THz": {"pure": 2.1}, "free_path_nm": {"pure": 770}}, "mean_scattering_rates_of_phonons_at_300_K_per_ns": {"0.5 THz": {"by_the_defects": 0.008, "by_their_mass_alone": 0.00066, "by_their_bonds_alone": 0.0073, "in_the_pure_crystal": 0.77}, "1 THz": {"by_the_defects": 0.14, "by_their_mass_alone": 0.012, "by_their_bonds_alone": 0.13, "in_the_pure_crystal": 5.0}, "1.5 THz": {"by_the_defects": 0.9, "by_their_mass_alone": 0.07, "by_their_bonds_alone": 0.81, "in_the_pure_crystal": 3.6}, "2 THz": {"by_the_defects": 3.7, "by_their_mass_alone": 0.3, "by_their_bonds_alone": 3.3, "in_the_pure_crystal": 3.9}, "3 THz": {"by_the_defects": 21, "by_their_mass_alone": 4.3, "by_their_bonds_alone": 19, "in_the_pure_crystal": 28}, "4 THz": {"by_the_defects": 17, "by_their_mass_alone": 11, "by_their_bonds_alone": 14, "in_the_pure_crystal": 160}}}, "lowest_resonance": "none up to 4.2 THz, below which over 90% of the pure crystal's heat is carried", "the_guest's_neighbours": [{"to": "4 P", "distance_Å": 2.37, "stretching_constant_eV_per_Å2": 7.7}], "Ga's_neighbours_in_the_pure_crystal": [{"to": "4 P", "distance_Å": 2.37, "stretching_constant_eV_per_Å2": 6.4}], "principal_stiffnesses_against_moving_that_atom_alone_eV_per_Å2": {"V": [13.3, 13.3, 13.3], "Ga in the pure crystal": [10.9, 10.9, 10.9]}}, "HSE06": {"mean_conductivity_at_300_K_W_per_m_K": {"pure": 113, "1e17 per cm³": 113, "1e18 per cm³": 112, "1e19 per cm³": 105, "1e20 per cm³": 70.3, "1e21 per cm³": 29.9}, "defects_per_cm3_that_lower_it_by": {"a tenth": 1.4e+19, "half": 1.9e+20}, "with_1e20_defects_per_cm3": {"fall_at_300_K_percent": 38, "added_thermal_resistivity_at_300_K_m_K_per_kW": 5.4, "conductivity_at_300_K_with_part_of_the_scattering_W_per_m_K": {"the change of mass alone": 102, "the change of the bonds alone": 73.2}, "other_conductivities_W_per_m_K": {"at 200 K": {"pure": 189, "with_defects": 102}, "at 400 K": {"pure": 78.3, "with_defects": 54.0}, "at 600 K": {"pure": 46.7, "with_defects": 36.5}, "with boundaries that limit free paths to 20 nm, at 300 K": {"pure": 8.41, "with_defects": 7.64}, "with boundaries that limit free paths to 100 nm, at 300 K": {"pure": 23.6, "with_defects": 18.9}, "with boundaries that limit free paths to 1000 nm, at 300 K": {"pure": 63.2, "with_defects": 41.9}}, "below_which_half_of_the_heat_is_carried_by_relaxation_times_at_300_K": {"frequency_THz": {"pure": 2.1}, "free_path_nm": {"pure": 840}}, "mean_scattering_rates_of_phonons_at_300_K_per_ns": {"0.5 THz": {"by_the_defects": 0.0088, "by_their_mass_alone": 0.00064, "by_their_bonds_alone": 0.0082, "in_the_pure_crystal": 0.75}, "1 THz": {"by_the_defects": 0.16, "by_their_mass_alone": 0.011, "by_their_bonds_alone": 0.14, "in_the_pure_crystal": 4.4}, "1.5 THz": {"by_the_defects": 0.96, "by_their_mass_alone": 0.067, "by_their_bonds_alone": 0.89, "in_the_pure_crystal": 3.4}, "2 THz": {"by_the_defects": 3.9, "by_their_mass_alone": 0.28, "by_their_bonds_alone": 3.6, "in_the_pure_crystal": 3.5}, "3 THz": {"by_the_defects": 20, "by_their_mass_alone": 4.1, "by_their_bonds_alone": 22, "in_the_pure_crystal": 24}, "4 THz": {"by_the_defects": 14, "by_their_mass_alone": 11, "by_their_bonds_alone": 14, "in_the_pure_crystal": 120}}}, "lowest_resonance": "none up to 4.2 THz, below which over 90% of the pure crystal's heat is carried", "the_guest's_neighbours": [{"to": "4 P", "distance_Å": 2.38, "stretching_constant_eV_per_Å2": 7.8}], "Ga's_neighbours_in_the_pure_crystal": [{"to": "4 P", "distance_Å": 2.37, "stretching_constant_eV_per_Å2": 6.7}], "principal_stiffnesses_against_moving_that_atom_alone_eV_per_Å2": {"V": [13.1, 13.1, 13.1], "Ga in the pure crystal": [11.3, 11.3, 11.3]}}, "PBEsol": {"mean_conductivity_at_300_K_W_per_m_K": {"pure": 98.3, "1e17 per cm³": 98.2, "1e18 per cm³": 97.3, "1e19 per cm³": 89.9, "1e20 per cm³": 58.7, "1e21 per cm³": 26.2}, "defects_per_cm3_that_lower_it_by": {"a tenth": 1.2e+19, "half": 1.7e+20}, "with_1e20_defects_per_cm3": {"fall_at_300_K_percent": 40, "added_thermal_resistivity_at_300_K_m_K_per_kW": 6.9, "conductivity_at_300_K_with_part_of_the_scattering_W_per_m_K": {"the change of mass alone": 88.8, "the change of the bonds alone": 61.7}, "other_conductivities_W_per_m_K": {"at 200 K": {"pure": 168, "with_defects": 85.9}, "at 400 K": {"pure": 66.4, "with_defects": 44.6}, "at 600 K": {"pure": 38.3, "with_defects": 29.7}, "with boundaries that limit free paths to 20 nm, at 300 K": {"pure": 8.13, "with_defects": 7.13}, "with boundaries that limit free paths to 100 nm, at 300 K": {"pure": 22.0, "with_defects": 16.5}, "with boundaries that limit free paths to 1000 nm, at 300 K": {"pure": 56.3, "with_defects": 34.8}}, "below_which_half_of_the_heat_is_carried_by_relaxation_times_at_300_K": {"frequency_THz": {"pure": 2.0}, "free_path_nm": {"pure": 760}}, "mean_scattering_rates_of_phonons_at_300_K_per_ns": {"0.5 THz": {"by_the_defects": 0.012, "by_their_mass_alone": 0.0008, "by_their_bonds_alone": 0.011, "in_the_pure_crystal": 0.88}, "1 THz": {"by_the_defects": 0.22, "by_their_mass_alone": 0.014, "by_their_bonds_alone": 0.21, "in_the_pure_crystal": 3.4}, "1.5 THz": {"by_the_defects": 1.6, "by_their_mass_alone": 0.091, "by_their_bonds_alone": 1.4, "in_the_pure_crystal": 3.5}, "2 THz": {"by_the_defects": 7.5, "by_their_mass_alone": 0.44, "by_their_bonds_alone": 6.8, "in_the_pure_crystal": 5.6}, "3 THz": {"by_the_defects": 31, "by_their_mass_alone": 7.3, "by_their_bonds_alone": 27, "in_the_pure_crystal": 32}, "4 THz": {"by_the_defects": 21, "by_their_mass_alone": 14, "by_their_bonds_alone": 25, "in_the_pure_crystal": 110}}}, "lowest_resonance": "none up to 4 THz, below which over 90% of the pure crystal's heat is carried", "the_guest's_neighbours": [{"to": "4 P", "distance_Å": 2.34, "stretching_constant_eV_per_Å2": 8.0}], "Ga's_neighbours_in_the_pure_crystal": [{"to": "4 P", "distance_Å": 2.37, "stretching_constant_eV_per_Å2": 6.5}], "principal_stiffnesses_against_moving_that_atom_alone_eV_per_Å2": {"V": [13.5, 13.5, 13.5], "Ga in the pure crystal": [10.6, 10.6, 10.6]}}}, "agreement": "At 300 K, 1e20 of these defects per cm³ lower the mean conductivity by 36% in r²SCAN, 38% in HSE06 and 40% in PBEsol. So the methods roughly agree on the added resistivity, whose largest value is 1.28 times the smallest. Beside that of the Ga that it replaces, the guest's mean stiffness is 21% higher in r²SCAN, 16% higher in HSE06 and 27% higher in PBEsol. In every method the change of the bonds alone scatters more than that of mass. None of them has a resonance in the range that was searched.", "structure": {"host": {"cell_in_Å": {"r²SCAN": {"a": 5.467}, "HSE06": {"a": 5.463}, "PBEsol": {"a": 5.474}}, "sites_in_r²SCAN": [["Ga", "4a", 0.0, 0.0, 0.0], ["P", "4c", 0.25, 0.25, 0.25]], "starting_structure": "a measured one from the Crystallography Open Database"}, "the_guest's_place_in_r²SCAN_as_fractions_of_the_cell": [0.001, 0.001, 0.999], "nearby_atoms_in_r²SCAN_in_Å_from_the_guest_with_x_along_a_and_y_in_the_plane_of_a_and_b": [["V", 0.0, 0.0, 0.0], ["P", 1.37, 1.37, 1.38], ["P", -1.37, -1.37, 1.37], ["P", -1.38, 1.37, -1.37], ["P", 1.37, -1.38, -1.37], ["Ga", 2.73, 2.73, 0.01], ["Ga", -2.74, -0.01, -2.73], ["Ga", -0.01, 2.73, -2.73], ["Ga", 2.73, -0.01, 2.74], ["Ga", 2.73, -2.74, 0.01], ["Ga", -0.01, -2.74, -2.73], ["Ga", 2.73, -0.01, -2.73], ["Ga", -2.74, 2.73, 0.01], ["Ga", -0.01, 2.73, 2.74], ["Ga", -2.74, -2.74, 0.01], ["Ga", -0.01, -2.74, 2.74], ["Ga", -2.74, -0.01, 2.74]]}, "notes": {"on all the methods": ["These values are for this defect alone, spread at random, with no clusters or precipitates. The higher concentrations may be far more than the crystal can dissolve.", "Scattering by the defect's spin, or by its hopping between equivalent distortions, is left out.", "Spin–orbit coupling is left out.", "In r²SCAN, the added resistivity at 1e20 per cm³ changes by under 0.1% without the finest mesh of wavevectors, by relaxation times, and by 4.1% if the second neighbours' own force constants come from the strain alone.", "In the small supercell, one k-point leaves a force of up to 0.13 eV/Å in r²SCAN on the structure that was relaxed with several. So the defect feels its periodic images strongly there, and the other methods' differences from r²SCAN are less sure.", "The pure crystal's own force constants and scattering rates were calculated once beforehand, in 113 core-hours, which the runs below leave out."]}, "run_times": ["r²SCAN relaxation in VASP, 2 runs (64 to 216 atoms): 349 to 1,240 s each on 32 vCPUs (AMD EPYC).", "r²SCAN relaxation in VASP (64 atoms): 94 s on 16 vCPUs (AMD EPYC).", "r²SCAN force constants in VASP (64 atoms): 967 s on 16 vCPUs (AMD EPYC).", "the change in the force constants, and the supercell's stability, 4 runs: 2 s each on 4 vCPUs (AMD EPYC, Intel Xeon).", "r²SCAN force constants in VASP, 2 runs (216 atoms): 2,935 to 3,188 s each on 32 vCPUs (AMD EPYC).", "the T-matrix, and the Boltzmann equation in phono3py, 3 runs: 263 to 329 s each on 16 vCPUs (AMD EPYC, Intel Xeon).", "the scattering's phase shifts, for any resonances, 3 runs: 97 to 117 s each on 16 vCPUs (AMD EPYC, Intel Xeon).", "HSE06 relaxation in VASP (64 atoms): 1,371 s on 16 vCPUs (Intel Xeon).", "HSE06 single point, with the orbitals' phases, in VASP (64 atoms): 419 s on 16 vCPUs (AMD EPYC).", "HSE06 force constants in VASP, 2 runs (64 atoms): 1,492 to 2,180 s each on 16 vCPUs (AMD EPYC).", "PBEsol relaxation in VASP (64 atoms): 187 s on 16 vCPUs (AMD EPYC).", "PBEsol force constants in VASP (64 atoms): 330 s on 16 vCPUs (AMD EPYC)."]}